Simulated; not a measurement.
{"formula": "WMo3Se2S6", "space_group": "P-6m2", "property": "Raman spectrum", "method": {"name": "harmonic modes at Γ, from force constants by displacements in r²SCAN+rVV10, and Born charges and Raman tensors by perturbation theory in r²SCAN, with Placzek's formula for a powder's areas at 532 nm and 300 K, off resonance", "program": "The DFT code, with our own scripts for the modes, their symmetries and their areas", "known_error": "In our tests on 40 insulators, half of 110 measured Raman lines were met within 1.4%, and nine in ten within 7%; the line of largest area was the one that is measured strongest in 8 of 10 crystals (whose spectra we took from memory), and no efficiency was set against a measured one."}, "notes": ["Strongest means of largest area. Widths aren't calculated, and a narrow line may stand taller.", "Only a few kinds of bond are examined in naming a mode's motion, so it may also stretch others.", "Polar modes are given at their transverse frequencies, with only the Raman area that is scattered within about 15 cm⁻¹ of those. Their longitudinal and oblique waves scatter at other frequencies, and are left out of the lines, the total and the shares.", "Stability away from Γ wasn't calculated.", "The values leave out spin–orbit coupling."], "caution": "Some of these results are doubtful; see the notes after them.", "values": {"lines_allowed_by_symmetry": 16, "strongest_line_cm-1": 248, "strongest_line_percent_of_area": 29, "strongest_line_efficiency_1e-9_per_cm_per_sr": 1500, "total_efficiency_1e-9_per_cm_per_sr": 5200, "lines": [{"frequency_cm-1": 17, "symmetry": "E′", "area_percent_of_strongest": null, "kinetic_energy_and_motion": "W 39%, Se 30%, Mo 18%"}, {"frequency_cm-1": 22, "symmetry": "E″", "area_percent_of_strongest": null, "kinetic_energy_and_motion": "Mo 60%, S 40%"}, {"frequency_cm-1": 28, "symmetry": "E′", "area_percent_of_strongest": null, "kinetic_energy_and_motion": "Mo 45%, S 29%"}, {"frequency_cm-1": 38, "symmetry": "A1′", "area_percent_of_strongest": null, "kinetic_energy_and_motion": "Mo 60%, S 40%"}, {"frequency_cm-1": 172, "symmetry": "E″", "area_percent_of_strongest": "<1", "kinetic_energy_and_motion": "Se 100%"}, {"frequency_cm-1": 248, "symmetry": "A1′", "area_percent_of_strongest": 100, "kinetic_energy_and_motion": "Se 100%"}, {"frequency_cm-1": 283, "symmetry": "E″", "area_percent_of_strongest": "<1", "kinetic_energy_and_motion": "S 100%; stretches Mo–S"}, {"frequency_cm-1": 283, "symmetry": "E′", "area_percent_of_strongest": "<1", "kinetic_energy_and_motion": "S 100%; stretches Mo–S"}, {"frequency_cm-1": 294, "symmetry": "E″", "area_percent_of_strongest": "<1", "kinetic_energy_and_motion": "S 100%; stretches W–S"}, {"frequency_cm-1": 294, "symmetry": "E′", "area_percent_of_strongest": 9, "kinetic_energy_and_motion": "Mo 62%, Se 38%"}, {"frequency_cm-1": 351, "symmetry": "E′", "area_percent_of_strongest": 43, "kinetic_energy_and_motion": "S 74%, W 26%; stretches W–S"}, {"frequency_cm-1": 379, "symmetry": "E″", "area_percent_of_strongest": "<1", "kinetic_energy_and_motion": "S 60%, Mo 40%; stretches Mo–S"}, {"frequency_cm-1": 379, "symmetry": "E′", "area_percent_of_strongest": 93, "kinetic_energy_and_motion": "S 60%, Mo 40%; stretches Mo–S"}, {"frequency_cm-1": 410, "symmetry": "A1′", "area_percent_of_strongest": 55, "kinetic_energy_and_motion": "S 100%; stretches Mo–S"}, {"frequency_cm-1": 422, "symmetry": "A1′", "area_percent_of_strongest": 45, "kinetic_energy_and_motion": "S 100%; stretches W–S"}, {"frequency_cm-1": 467, "symmetry": "A1′", "area_percent_of_strongest": "<1", "kinetic_energy_and_motion": "S 61%, Mo 39%; stretches Mo–S"}], "optical_modes_by_where_symmetry_allows_them": {"Raman": "5A1′ + 5E″", "infrared": "6A2″", "Raman and infrared": "6E′"}, "mean_electronic_permittivity": 11.84}, "structure": {"cell": {"a": 3.203, "c": 25.239}, "sites": [["W", "1a", 0, 0, 0], ["Mo", "1b", 0, 0, 0.5], ["Mo", "2h", "1/3", "2/3", 0.2459], ["Se", "2h", "1/3", "2/3", 0.4329], ["S", "2g", 0, 0, 0.1846], ["S", "2g", 0, 0, 0.3072], ["S", "2h", "1/3", "2/3", 0.0615]], "relaxed_in": "r²SCAN+rVV10", "starting_structure": "a calculated one from the Alexandria database"}, "ground_state": {"method": "r²SCAN+rVV10", "program": "dft", "energy_above_hull_meV_per_atom": 10, "magnetic_order": "none"}, "notes_on_the_results": {"notes": ["Its lines under 50 cm⁻¹ aren't counted among the strongest, in the shares or in the efficiencies. They lie close to the laser's own line, and their areas go nearly as the inverse square of an unsure frequency. As calculated, and in percent of the strongest line above 50 cm⁻¹, those areas are under 1 at 17, under 1 at 22, 21 at 28 and under 1 at 38 cm⁻¹.", "The line at 379 cm⁻¹ is 93% as strong as the strongest, so a small error could make them change places.", "In the vibration at 248 cm⁻¹, with the largest move of an atom taken as 0.1 Å, the first-order changes of length include +0.07 Å for Mo–Se (2.51 Å long).", "For the three strongest lines above 50 cm⁻¹, the sites with at least 15% of the kinetic energy are: Se (100%) in the A1′ line at 248 cm⁻¹; Mo2 (40%), S1 (30%) and S2 (30%) in the E′ line at 379 cm⁻¹; S2 (49%) and S1 (48%) in the A1′ line at 410 cm⁻¹. An element's sites are numbered in the structure's order.", "With a least direct gap of only 0.99 eV in r²SCAN+rVV10, the Raman strengths are rough, and in our test a gap of 1.2 eV gave ZnO the wrong strongest line. They grow fast as a gap narrows, so any error in the gap shows in them, and a laser of 2.33 eV that is near the real gap, or above it, gives other strengths, by resonance.", "The lowest frequency is too near zero to tell whether the crystal would distort, since for such a vibration a real one under 20 cm⁻¹ can't be told from an imaginary one.", "The remaining notes are on the crystal's structure and ground state.", "The crystal's relaxation began in space group P3m1 with 12 atoms in the primitive cell, and ended within 0.03 Å of the higher symmetry of space group P-6m2.", "At its size, the gap in r²SCAN+rVV10 is typically 20 to 40% too narrow, by our tests, and can be under half the real one."]}, "run_times": {"this_property": ["r²SCAN+rVV10 finite-difference Γ-point phonons with their ground state (12 atoms, 200 k-points): 1.8 min on 16 vCPUs (AMD EPYC).", "r²SCAN DFPT permittivity and Born charges with their ground state (12 atoms, 200 k-points, further k-points of its own for the field's response): 38 s on 16 vCPUs (AMD EPYC).", "r²SCAN DFPT Raman tensors and χ⁽²⁾ with their ground state (12 atoms, 49 k-points, 338-point k-mesh for the density and further k-points of its own for the field's response): 3.4 min on 16 vCPUs (AMD EPYC).", "Together these used 93 vCPU-minutes."]}}